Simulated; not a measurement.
{"formula": "SrFeF5", "space_group": "Immm", "property": "Bader charges", "method": {"name": "r²SCAN+U (U = 2.5 eV on Fe), with Bader's analysis of the density", "program": "our DFT code", "known_error": "In our tests on over 100 crystals, our DFT code's and VASP's mean charges of an element differed by 0.01 e in the median, and by about 0.3 e at most, in perchlorates, where our DFT code's match a calculation with all the electrons."}, "notes": ["A Bader charge is not an oxidation state: in a salt it's usually smaller, and in an alloy it also counts how the atoms share the space.", "Our own script averages the atoms' charges, and gives any maximum of the density on a bond between two like atoms of a non-metal or metalloid to those atoms.", "The remaining notes are on the crystal's structure and ground state.", "In our tests on five chlorides and bromides, the gap in r²SCAN with a U was up to 1.5 eV too narrow. We have tested no fluoride, whose gap may be several eV too narrow.", "r²SCAN+U can choose the wrong magnetic order, or give one to a crystal that really has none."], "values": {"mean_charges_e": {"Sr": 1.75, "Fe": 2.16, "F": -0.78}, "mean_basin_volumes_Å3": {"Sr": 17.7, "Fe": 7.2, "F": 17.1}}, "structure": {"cell": {"a": 3.977, "b": 6.771, "c": 8.512}, "sites": [["Sr", "2a", 0, 0, 0], ["Fe", "2c", 0.5, 0.5, 0], ["F", "2d", 0.5, 0, 0.5], ["F", "4h", 0, 0.2882, 0.5], ["F", "4i", 0, 0, 0.2782]], "relaxed_in": "r²SCAN+U (U = 2.5 eV on Fe)", "starting_structure": "a calculated one from the Open Quantum Materials Database"}, "ground_state": {"method": "r²SCAN+U", "program": "our DFT code", "energy_above_hull_meV_per_atom": 45, "magnetic_order": "antiferromagnetic"}, "notes_on_the_results": {"notes": ["The basins leave out 4% of the cell, where the density is under 0.001 electrons per bohr³.", "The remaining notes are on the crystal's structure and ground state.", "The crystal's relaxation began in space group C2/m with 7 atoms in the primitive cell, and ended within 0.03 Å of the higher symmetry of space group Immm.", "The crystal lies 45 meV per atom above another structure of this formula, a measured one (COD 1525539) in space group P2_1/c."]}, "run_times": {"this_property": ["Our DFT code, r²SCAN+U single point with Bader charges (14 atoms, 225 k-points, spin-polarised): 46 s on 16 vCPUs (Intel Xeon)."]}}